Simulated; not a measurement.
{"formula": "BaMgMnF7", "space_group": "P2_1/c", "property": "surface energy and band edges", "of": {"face": "(0 1 0)", "termination": "2 F, with BaF at 0.34 Å beneath it as cut"}, "method": {"name": "r²SCAN+U (U = 1.7 eV on Mn) on a slab, with HSE06 for the band edges that are marked so", "program": "dft", "known_error": "Magnets with a gap are untested, and on ten faces of other crystals ionisation energies were on average 0.8 eV too low in r²SCAN and 0.4 eV off in HSE06, and up to 1.7 and 1.1 too low. No slab in those tests had a U."}, "notes": ["The slab was started in the crystal's magnetic order, and no other was tried at the face.", "The moments are sizes, for each element's outermost atoms, however deep those lie. Each is within a sphere whose radius is about 0.4 of its atom's shortest bond, so a change in that bond at the face changes the value by that alone.", "The cut breaks 22.6 Ba–F (2.87 to 3.26 Å), 3.8 Mg–F (2.03 Å) and 3.8 Mn–F (1.99 Å) bonds per nm², for the two new faces together.", "The slab is bare and stoichiometric. A learned potential (PET-OMat) chose its cut and starting positions, from which r²SCAN+U relaxed it, with its middle held. A reconstruction may have been missed.", "The remaining notes are on the crystal's structure and ground state.", "In our tests on five chlorides and bromides, the gap in r²SCAN with a U was up to 1.5 eV too narrow. We have tested no fluoride, whose gap may be several eV too narrow.", "r²SCAN+U can choose the wrong magnetic order, or give one to a crystal that really has none."], "caution": "Some of these results are doubtful; see the notes after them.", "structure": {"cell": {"a": 5.669, "b": 9.817, "c": 9.404, "beta": 93.68}, "sites": [["Ba", "4e", 0.2283, 0.1846, 0.4988], ["Mg", "4e", 0.1938, 0.6014, 0.3106], ["Mn", "4e", 0.3082, 0.611, 0.6888], ["F", "4e", 0.0239, 0.7225, 0.7576], ["F", "4e", 0.1192, 0.5404, 0.1224], ["F", "4e", 0.1265, 0.0459, 0.1326], ["F", "4e", 0.2426, 0.6861, 0.509], ["F", "4e", 0.3698, 0.0583, 0.8753], ["F", "4e", 0.3842, 0.5431, 0.8642], ["F", "4e", 0.469, 0.7182, 0.2537]], "relaxed_in": "r²SCAN+U (U = 1.7 eV on Mn)", "starting_structure": "a calculated one from the Materials Project", "slab": {"atoms": 120, "thickness_A": 29.5, "surface_cell": {"a": 5.67, "b": 9.4, "gamma": 93.7}}}, "values": {"surface_energy_J_per_m2": 0.7, "ionisation_energy_eV": 6.2, "electron_affinity_eV": 4.38, "ionisation_energy_hse06_eV": 7.28, "electron_affinity_hse06_eV": 3.68, "gap_at_face_eV": 1.82, "tensile_surface_stress_averaged_over_directions_N_per_m": 0.5, "outer_atoms_move_out_from_slab_middle_A": {"F": -0.03}, "moment_within_spheres_of_topmost_atoms_μB": {"Mn": 3.21}, "their_moment_within_spheres_in_the_crystal_μB": {"Mn": 3.24}}, "ground_state": {"method": "r²SCAN+U", "program": "dft", "energy_above_hull_meV_per_atom": 15, "magnetic_order": "ferromagnetic", "kind_of_order_is_decided_in_this_method": false}, "notes_on_the_results": {"notes": ["In HSE06 the crystal and the slab may have their open shells in different states, so its band edges are less sure.", "In the slab's middle, the orbitals that have a U started from the crystal's own filling. Near its faces they went on from a thinner slab's, which had started from that too. The free atoms were slightly shaken. Some or all of the outer Mn ions ended in another filling than the crystal's. The outer ions' other fillings weren't searched, and one may lie lower.", "Another cut of this face gives 0.68 J/m².", "The remaining notes are on the crystal's structure and ground state.", "The magnetic order is undecided, since the lowest states are too close to rank with confidence.", "The gap depends on the order: in r²SCAN+U and on the same k-points, another state, with opposed spins and no net moment, has a gap that is 0.08 eV wider."]}, "run_times": {"this_property": ["The learned potential PET-OMat, first guess at the structure, which DFT may not use (40 atoms): 14 s on 4 vCPUs (AMD EPYC).", "The learned potential PET-OMat, screening and relaxations of candidate slabs, 7 runs: from 10 s (at most 96 atoms) to 16 min (at most 200 atoms, 11 faces) on 16 vCPUs (AMD EPYC), summing to 30 min.", "r²SCAN+U relaxation in a fixed cell, 15 runs (spin-polarised): from 60 s (40 atoms, 28 k-points, 6 steps) to 22 min (120 atoms, 4 k-points, cell with vacuum, 24 steps) on 16 vCPUs, summing to 2.1 h.", "r²SCAN+U relaxation in a fixed cell (240 atoms, 6 k-points, spin-polarised, cell with vacuum, 9 steps): 38 min on 32 vCPUs (Intel Xeon).", "r²SCAN+U single point, 21 runs (spin-polarised): from 24 s (40 atoms, 36 k-points) to 22 min (240 atoms, 6 k-points, cell with vacuum) on 16 vCPUs, summing to 1.7 h.", "r²SCAN+U single point with band energies, 7 runs (spin-polarised): from 17 s (40 atoms, 16 k-points, bands at 1 k-point) to 55 min (240 atoms, 6 k-points, bands at 10 k-points, cell with vacuum) on 16 vCPUs, summing to 2.8 h.", "HSE06 single point with band energies (40 atoms, 16 k-points, bands at 3 k-points, spin-polarised): 77 s on 32 vCPUs (Intel Xeon).", "HSE06 single point, 4 runs (spin-polarised, cell with vacuum): from 65 min to 1.8 h (both of those: 120 atoms, 2 k-points) on 32 vCPUs, summing to 5.8 h.", "HSE06 single point, out of memory (160 atoms, 2 k-points, spin-polarised, cell with vacuum): 31 s on 16 vCPUs (Intel Xeon).", "Together these used 320 vCPU-hours.", "These runs were for 6 cuts of its faces together."]}}